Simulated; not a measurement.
{"formula": "CoPdIn2", "space_group": "P4/mmm", "property": "relaxed structure and formation energy", "method": {"name": "r²SCAN", "program": "dft", "known_error": "On magnetic metals in our tests, it missed measured formation enthalpies by 0.08 eV per atom and volumes by 2% on average. Its competing phases and elements may have used any of our builds. Put on one zero, their energies agreed within 0.13 meV per atom in nine of ten, but about one magnetic run in fifty ended in another state."}, "notes": ["A learned potential took the relaxation's first steps, and DFT finished it. No distortion of lower symmetry was looked for, except any that an order of spins or orbitals brings, so the crystal may be unstable against one.", "The hull is built from a list of measured and predicted phases of these elements, in the same method. Most of those were relaxed by a learned potential and then loosely by DFT, which in a few left the potential's cell as it was.", "In our tests the cohesive energies of 22 transition metals missed by 0.4 eV per atom on average, and a compound carries its elements' errors in proportion.", "The states at the Fermi level are averaged over about 0.1 eV.", "Our list of phases has no other structure of this formula, so none was compared.", "r²SCAN puts the magnetic metals Cr, Fe and Co too low in energy beside many of their compounds, so one that has been made can seem unstable, most of all where that element is among its competing phases. In our tests, the formation energies of CoSb, Co₂P, Zr₂Co, HfCo₂, FeGe, FeSi and Cr₃Si lay about 0.1 to 0.2 eV per atom above measured ones, but those of Pt's alloys with Cr or Fe (CrPt₃, FePt, FePt₃ and Fe₃Pt) lay about as far below.", "r²SCAN can give a metal moments that are too large, or that the real one lacks, and can choose the wrong order."], "values": {"formation_energy_eV_per_atom": -0.204, "energy_above_hull_meV_per_atom": 164, "cohesive_energy_eV_per_atom": 3.61, "band_gap_eV": 0.0, "states_at_fermi_level_per_eV_per_atom": 0.37, "unenhanced_sommerfeld_coefficient_mJ_per_K2_per_mol_of_atoms": 0.87, "density_g_per_cm3": 9.99, "volume_Å3_per_atom": 16.42, "magnetic_order": "ferromagnetic", "kind_of_order_is_decided_in_this_method": true, "net_moment_μB_per_formula_unit": 1.29, "dimensions_of_bonding": 3, "is_polar": false, "nearest_neighbours_Å": {"Co–In": 2.72, "Pd–In": 2.82}, "neighbours": {"Co": "8 In at 2.72 Å, 4 Co at 3.20 Å and 2 Pd at 3.21 Å", "Pd": "8 In at 2.82 Å, 4 Pd at 3.20 Å and 2 Co at 3.21 Å", "In": "4 Co at 2.72 Å, 4 Pd at 2.82 Å and 5 In (1 at 3.04 and 4 at 3.20 Å)"}, "lowest_mixture_of_other_formulas": [{"formula": "Pd3In7", "space_group": "Im-3m", "share_of_atoms": 0.5, "formation_energy_eV_per_atom": -0.458, "structure_is_from": "the Materials Project"}, {"formula": "Pd2In3", "space_group": "P-3m1", "share_of_atoms": 0.25, "formation_energy_eV_per_atom": -0.556, "structure_is_from": "the Materials Project"}, {"formula": "Co", "share_of_atoms": 0.25}], "energy_above_that_mixture_meV_per_atom": 164}, "structure": {"cell": {"a": 3.2, "c": 6.413}, "sites": [["Co", "1a", 0, 0, 0], ["Pd", "1b", 0, 0, 0.5], ["In", "2h", 0.5, 0.5, 0.2367]], "relaxed_in": "r²SCAN", "before_relaxation": {"source": "a calculated one from the Alexandria database", "space_group": "P4/mmm", "cell": {"a": 3.204, "c": 6.497}, "sites": [["Co", "1a", 0, 0, 0], ["Pd", "1b", 0, 0, 0.5], ["In", "2h", 0.5, 0.5, 0.2344]]}}, "notes_on_the_results": {"notes": ["The formation energy is relative to ferromagnetic fcc Co (lower in r²SCAN than its usual form), fcc Pd (ferromagnetic in r²SCAN, unlike the real metal; the moments lower that metal by about 10 meV per Pd atom) and tetragonal In."]}, "run_times": {"relaxation_and_ground_state": ["The learned potential PET-OMat, first guess at the structure, which DFT may not use (4 atoms): 11 s on 4 vCPUs (AMD EPYC).", "r²SCAN single point, 11 runs: from 6 s (4 atoms, 128 k-points, spin-polarised) to 30 s (8 atoms, 360 k-points, spin-polarised, light settings) on 4 vCPUs (Intel Xeon), summing to 3.0 min.", "r²SCAN single point, 4 runs (spin-polarised): from 21 s (16 atoms, 180 k-points, light settings) to 75 s (16 atoms, 864 k-points) on 16 vCPUs, summing to 3.2 min.", "r²SCAN relaxation (4 atoms, 576 k-points, spin-polarised, 6 steps): 19 s on 4 vCPUs (Intel Xeon).", "r²SCAN relaxation, 4 runs (spin-polarised, 5 steps): from 13 s (8 atoms, 256 k-points) to 1.9 min (16 atoms, 864 k-points) on 16 vCPUs (Intel Xeon), summing to 2.8 min.", "r²SCAN single point with band energies (4 atoms, 3,456 k-points, bands at 288 k-points, spin-polarised): 19 s on 16 vCPUs (Intel Xeon).", "Together these used 1.9 vCPU-hours."]}}